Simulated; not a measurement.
{"material": "Be(0001) on CaF₂(110) (fluorite structure)", "family": "metal films on oxides and halides", "design": {"metal": "Be(0001)", "substrate": "CaF2(110)"}, "interface": "Be(0001) on CaF₂(110) (fluorite structure)", "metal_structure": "hcp", "model": "A clean film on a clean face, at 0 K. It is strained to a common cell with at least six of its atoms to a layer, and never to a smaller one or a multiple of that, even where the two lattices match, so it usually meets the face at many different sites. The work of adhesion is the work to part them, or twice the metal's surface energy if that is less. The contact angle follows from it by the Young–Dupré equation.", "method": "r²SCAN+rVV10 with PAW at 450 eV, in the DFT code. The learned potential PET-MAD searched for the face's reconstruction and the film's placing, and DFT relaxed the lowest that it found, with the ceramic's lower half held and the film's outer layers rigid. There is no dipole correction. Each material's crystal and surface energy, and an insulator's band edges, were calculated once beforehand, and aren't among this design's timed runs.", "check_against_measurements": {"summary": "The work of adhesion was compared with published wetting, mostly read at second hand (Harding 1970, Ogino 1973, Li 1992, Gladkikh 2015, and others). Nearly all is of liquid drops, whose works were divided by 0.78, the median ratio of the liquids' measured tensions to the calculated surface energies. On 46 pairs, changes were 0.73 J/m² off, against 0.84 for predicting none, but changes of substrate alone were no better than predicting none, and Fe, Co and Ni on silica came out about 1 J/m² too low. So the least change is supported only for a change of metal. A single contact angle, fitted to all pairs, does better, at 0.60. Pairs that reacted in the laboratory were left out, though some are allowed here, such as Ti on MgO. The angle was not scored, and the height and the barrier are unchecked. Three pairs that were found later, on Y₂O₃ and BaTiO₃, were missed by 0.4 to 0.6 J/m², and leave those figures nearly as they are. Only 16 of the listed crystals were compared, so the rest are unchecked, as are films of Sb, Bi and compounds.", "properties": {"work of adhesion": {"bar": "missed, with an error in a change of 0.73 J/m² where at most 0.45 was allowed, and 73% of signs right where 80% were needed", "least_change_taken_as_resolved": "0.8 J/m²"}}, "failed": {"a work of adhesion's change between two substrates": "an error in a change of 0.68 J/m², against a bar of 0.45 and 0.60 for predicting no change"}}, "work_of_adhesion_J_per_m2": 0.52, "work_to_part_J_per_m2": 0.52, "work_to_part_before_sides_relax_J_per_m2": 1.14, "work_to_part_by_PET_MAD_J_per_m2": 0.44, "given_back_as_sides_relax_J_per_m2": {"film": 0.35, "ceramic": 0.27}, "contact_angle_degrees": 138, "metal_surface_energy_J_per_m2": 1.99, "ceramic_surface_energy_mean_of_both_faces_J_per_m2": 0.86, "first_layer_above_highest_ceramic_atom_angstrom": 2.25, "first_layer_to_nearest_ceramic_atom": {"Be–F": {"least_angstrom": 1.54, "mean_angstrom": 3.14, "film_atoms": 18, "film_atoms_near_the_least": 2, "near_means_within_angstrom": 0.35}, "Be–Ca": {"least_angstrom": 3.17, "mean_angstrom": 3.53, "film_atoms": 18, "film_atoms_near_the_least": 10, "near_means_within_angstrom": 0.35}}, "in_the_top_angstrom_of_a_cell_of_the_bare_face": "2 F and 1 Ca", "area_angstrom2": 83.0, "film_principal_strains": [0.0651, -0.0216], "angle_as_laid_between_film_shortest_in_plane_bond_and_face_shortest_repeat_degrees": 7.3, "k_mesh": [4, 2, 1], "electron_barrier_with_HSE06_edges_eV": 4.33, "ceramic_HSE06_gap_on_its_mesh_eV": 9.53, "barrier_range_over_the_middle_atoms_eV": 0.51, "barrier_definition": "The bulk's HSE06 conduction edge, lined up on the electrostatic potential at the slab's middle atoms, less the slab's r²SCAN+rVV10 Fermi level. The range is the span of those atoms' line-ups. That span is between single sites of a thin, relaxed slab, and isn't the mean's error. In 173 test designs the innermost atoms alone moved the mean by at most about 0.25 eV.", "bulk_HSE06_and_r2SCAN_edges_seconds_on_16_CPUs": 4, "structure_relaxed_by_PET_MAD": {"cell_angstrom": [[3.83, 5.416, 0.0], [-11.489, 5.416, 0.0], [0.0, 0.0, 27.101]], "elements": ["F", "F", "F", "F", "F", "F", "F", "F", "Ca", "Ca", "Ca", "Ca", "F", "F", "F", "F", "F", "F", "F", "F", "Ca", "Ca", "Ca", "Ca", "F", "F", "F", "F", "F", "F", "F", "F", "Ca", "Ca", "Ca", "Ca", "F", "F", "F", "F", "F", "F", "F", "F", "Ca", "Ca", "Ca", "Ca", "F", "F", "F", "F", "F", "F", "F", "F", "Ca", "Ca", "Ca", "Ca", "Be", "Be", "Be", "Be", "Be", "Be", "Be", "Be", "Be", "Be", "Be", "Be", "Be", "Be", "Be", "Be", "Be", "Be", "Be", "Be", "Be", "Be", "Be", "Be", "Be", "Be", "Be", "Be", "Be", "Be", "Be", "Be", "Be", "Be", "Be", "Be", "Be", "Be", "Be", "Be", "Be", "Be", "Be", "Be", "Be", "Be", "Be", "Be", "Be", "Be", "Be", "Be", "Be", "Be", "Be", "Be", "Be", "Be", "Be", "Be", "Be", "Be", "Be", "Be", "Be", "Be", "Be", "Be", "Be", "Be", "Be", "Be"], "positions_angstrom": [[-5.745, 9.543, 5.501], [-5.745, 4.127, 5.501], [1.915, 4.127, 5.501], [-1.915, 4.127, 5.501], [-5.745, 6.711, 5.5], [-1.915, 6.711, 5.5], [-9.575, 6.711, 5.5], [-1.915, 1.294, 5.5], [-7.66, 5.419, 5.657], [-3.83, 5.419, 5.657], [-0.0, 0.002, 5.657], [-0.0, 5.419, 5.657], [-7.66, 6.778, 7.443], [-3.83, 6.778, 7.443], [-0.0, 1.362, 7.443], [-0.0, 6.778, 7.443], [-7.66, 9.474, 7.443], [-7.66, 4.058, 7.443], [-0.0, 4.058, 7.443], [-3.83, 4.058, 7.443], [-5.745, 8.126, 7.361], [-5.745, 2.71, 7.361], [1.915, 2.71, 7.361], [-1.915, 2.71, 7.361], [-5.745, 9.478, 9.341], [-5.745, 4.062, 9.341], [1.915, 4.062, 9.341], [-1.915, 4.062, 9.341], [-5.745, 6.77, 9.341], [-1.915, 6.77, 9.341], [-9.574, 6.77, 9.341], [-1.915, 1.354, 9.341], [-7.66, 5.416, 9.342], [-3.83, 5.416, 9.342], [0.0, 0.0, 9.342], [0.0, 5.416, 9.342], [-7.556, 6.749, 11.346], [-3.972, 6.761, 11.383], [0.039, 1.358, 11.24], [-0.037, 6.778, 11.251], [-7.762, 9.498, 11.346], [-7.696, 4.056, 11.237], [0.14, 4.066, 11.389], [-3.792, 4.049, 11.25], [-5.768, 8.182, 11.229], [-5.757, 2.726, 11.287], [1.94, 2.649, 11.231], [-1.903, 2.684, 11.292], [-5.774, 9.478, 13.126], [-5.746, 4.246, 13.052], [2.08, 4.021, 13.883], [-1.888, 4.064, 13.165], [-5.859, 6.779, 13.871], [-1.946, 6.755, 13.152], [-9.539, 6.76, 13.129], [-1.915, 1.145, 13.048], [-7.734, 5.328, 13.147], [-3.752, 5.331, 13.138], [0.082, 0.08, 13.152], [-0.087, 5.497, 13.14], [-4.815, 4.789, 16.222], [-3.574, 6.586, 16.218], [-5.922, 6.916, 15.374], [-8.252, 7.194, 16.175], [-10.637, 7.523, 16.203], [-2.34, 8.44, 16.181], [-4.656, 8.721, 16.21], [-7.004, 9.019, 16.18], [-9.331, 9.286, 15.38], [-11.694, 9.616, 16.216], [-14.022, 9.932, 16.193], [-3.385, 10.543, 16.256], [-5.724, 10.825, 16.192], [-8.086, 11.102, 16.263], [-10.434, 11.451, 16.217], [-12.716, 11.716, 16.206], [-9.097, 13.209, 16.164], [-11.464, 13.521, 16.198], [-3.632, 5.286, 18.04], [-2.344, 7.078, 18.005], [-4.666, 7.377, 18.023], [-7.022, 7.676, 17.993], [-9.346, 7.97, 17.998], [-1.064, 8.89, 18.013], [-3.423, 9.199, 18.019], [-5.749, 9.475, 18.0], [-8.06, 9.774, 18.04], [-10.403, 10.074, 17.983], [-12.763, 10.391, 18.018], [-5.946, 5.568, 18.015], [-4.463, 11.303, 18.021], [-6.824, 11.604, 18.01], [-9.155, 11.891, 18.014], [-11.494, 12.196, 18.034], [-11.699, 8.287, 18.016], [-10.216, 14.0, 17.998], [-4.867, 4.8, 19.816], [-3.59, 6.605, 19.816], [-5.93, 6.906, 19.816], [-8.271, 7.207, 19.816], [-10.611, 7.508, 19.816], [-2.314, 8.411, 19.816], [-4.654, 8.712, 19.816], [-6.994, 9.012, 19.816], [-9.335, 9.313, 19.816], [-11.675, 9.614, 19.816], [-14.016, 9.915, 19.816], [-3.377, 10.517, 19.816], [-5.718, 10.818, 19.816], [-8.058, 11.119, 19.816], [-10.399, 11.42, 19.816], [-12.739, 11.721, 19.816], [-9.122, 13.225, 19.816], [-11.462, 13.526, 19.816], [-3.661, 5.301, 21.601], [-2.384, 7.107, 21.601], [-4.725, 7.408, 21.601], [-7.065, 7.709, 21.601], [-9.406, 8.009, 21.601], [-1.108, 8.912, 21.601], [-3.448, 9.213, 21.601], [-5.789, 9.514, 21.601], [-8.129, 9.815, 21.601], [-10.47, 10.116, 21.601], [-12.81, 10.417, 21.601], [-6.002, 5.602, 21.601], [-4.512, 11.319, 21.601], [-6.852, 11.62, 21.601], [-9.193, 11.921, 21.601], [-11.533, 12.222, 21.601], [-11.746, 8.31, 21.601], [-10.257, 14.028, 21.601]]}, "structure_relaxed_by_DFT": {"cell_angstrom": [[3.83, 5.416, 0.0], [-11.489, 5.416, 0.0], [0.0, 0.0, 27.101]], "elements": ["F", "F", "F", "F", "F", "F", "F", "F", "Ca", "Ca", "Ca", "Ca", "F", "F", "F", "F", "F", "F", "F", "F", "Ca", "Ca", "Ca", "Ca", "F", "F", "F", "F", "F", "F", "F", "F", "Ca", "Ca", "Ca", "Ca", "F", "F", "F", "F", "F", "F", "F", "F", "Ca", "Ca", "Ca", "Ca", "F", "F", "F", "F", "F", "F", "F", "F", "Ca", "Ca", "Ca", "Ca", "Be", "Be", "Be", "Be", "Be", "Be", "Be", "Be", "Be", "Be", "Be", "Be", "Be", "Be", "Be", "Be", "Be", "Be", "Be", "Be", "Be", "Be", "Be", "Be", "Be", "Be", "Be", "Be", "Be", "Be", "Be", "Be", "Be", "Be", "Be", "Be", "Be", "Be", "Be", "Be", "Be", "Be", "Be", "Be", "Be", "Be", "Be", "Be", "Be", "Be", "Be", "Be", "Be", "Be", "Be", "Be", "Be", "Be", "Be", "Be", "Be", "Be", "Be", "Be", "Be", "Be", "Be", "Be", "Be", "Be", "Be", "Be"], "positions_angstrom": [[-5.745, 9.543, 5.501], [-5.745, 4.127, 5.501], [1.915, 4.127, 5.501], [-1.915, 4.127, 5.501], [-5.745, 6.711, 5.5], [-1.915, 6.711, 5.5], [-9.575, 6.711, 5.5], [-1.915, 1.294, 5.5], [-7.66, 5.419, 5.657], [-3.83, 5.419, 5.657], [-0.0, 0.002, 5.657], [-0.0, 5.419, 5.657], [-7.66, 6.778, 7.443], [-3.83, 6.778, 7.443], [-0.0, 1.362, 7.443], [-0.0, 6.778, 7.443], [-7.66, 9.474, 7.443], [-7.66, 4.058, 7.443], [-0.0, 4.058, 7.443], [-3.83, 4.058, 7.443], [-5.745, 8.126, 7.361], [-5.745, 2.71, 7.361], [1.915, 2.71, 7.361], [-1.915, 2.71, 7.361], [-5.745, 9.478, 9.341], [-5.745, 4.062, 9.341], [1.915, 4.062, 9.341], [-1.915, 4.062, 9.341], [-5.745, 6.77, 9.341], [-1.915, 6.77, 9.341], [-9.574, 6.77, 9.341], [-1.915, 1.354, 9.341], [-7.66, 5.416, 9.342], [-3.83, 5.416, 9.342], [0.0, 0.0, 9.342], [0.0, 5.416, 9.342], [-7.558, 6.753, 11.312], [-3.97, 6.761, 11.35], [0.039, 1.365, 11.207], [-0.04, 6.782, 11.22], [-7.761, 9.494, 11.31], [-7.699, 4.051, 11.206], [0.14, 4.068, 11.353], [-3.793, 4.048, 11.219], [-5.767, 8.173, 11.243], [-5.756, 2.732, 11.284], [1.937, 2.657, 11.242], [-1.907, 2.68, 11.284], [-5.772, 9.503, 13.071], [-5.747, 4.292, 12.971], [2.075, 4.029, 13.853], [-1.892, 4.081, 13.096], [-5.878, 6.791, 13.839], [-1.944, 6.745, 13.095], [-9.548, 6.742, 13.071], [-1.917, 1.109, 12.963], [-7.733, 5.345, 13.127], [-3.752, 5.345, 13.118], [0.073, 0.068, 13.126], [-0.085, 5.484, 13.119], [-4.825, 4.788, 16.204], [-3.582, 6.593, 16.204], [-5.925, 6.926, 15.377], [-8.279, 7.2, 16.151], [-10.651, 7.551, 16.201], [-2.338, 8.446, 16.162], [-4.675, 8.717, 16.195], [-7.012, 9.035, 16.16], [-9.355, 9.306, 15.387], [-11.721, 9.629, 16.204], [-14.036, 9.941, 16.185], [-3.4, 10.566, 16.251], [-5.737, 10.835, 16.182], [-8.111, 11.114, 16.254], [-10.45, 11.473, 16.2], [-12.725, 11.718, 16.181], [-9.119, 13.22, 16.146], [-11.479, 13.53, 16.176], [-3.633, 5.279, 18.019], [-2.338, 7.076, 17.984], [-4.665, 7.372, 17.998], [-7.008, 7.656, 17.935], [-9.338, 7.961, 17.98], [-1.066, 8.889, 17.995], [-3.412, 9.18, 17.991], [-5.746, 9.475, 17.984], [-8.062, 9.768, 18.008], [-10.388, 10.06, 17.933], [-12.766, 10.394, 18.002], [-5.934, 5.55, 18.0], [-4.474, 11.3, 18.01], [-6.816, 11.588, 17.992], [-9.154, 11.89, 18.005], [-11.496, 12.189, 18.011], [-11.704, 8.282, 18.004], [-10.212, 13.992, 17.981], [-4.86, 4.801, 19.791], [-3.584, 6.606, 19.791], [-5.924, 6.907, 19.791], [-8.264, 7.208, 19.791], [-10.605, 7.509, 19.791], [-2.307, 8.412, 19.791], [-4.647, 8.713, 19.791], [-6.988, 9.014, 19.791], [-9.328, 9.314, 19.791], [-11.669, 9.615, 19.791], [-14.009, 9.916, 19.791], [-3.371, 10.518, 19.791], [-5.711, 10.819, 19.791], [-8.052, 11.12, 19.791], [-10.392, 11.421, 19.791], [-12.732, 11.722, 19.791], [-9.115, 13.226, 19.791], [-11.456, 13.527, 19.791], [-3.654, 5.302, 21.576], [-2.378, 7.108, 21.576], [-4.718, 7.409, 21.576], [-7.059, 7.71, 21.576], [-9.399, 8.011, 21.576], [-1.101, 8.913, 21.576], [-3.442, 9.214, 21.576], [-5.782, 9.515, 21.576], [-8.123, 9.816, 21.576], [-10.463, 10.117, 21.576], [-12.803, 10.418, 21.576], [-5.995, 5.603, 21.576], [-4.506, 11.32, 21.576], [-6.846, 11.621, 21.576], [-9.186, 11.922, 21.576], [-11.527, 12.223, 21.576], [-11.74, 8.312, 21.576], [-10.25, 14.029, 21.576]]}, "notes_on_the_results": {"warnings": ["The ceramic's top, from which the height is taken, is at its highest F, and 0.67 Å above the bare face's. Of the atoms in its outer 1 Å, 2 of 8 F have risen by 0.66 to 0.67 Å, 2 of 4 Ca have risen by 0.10 Å and 4 of 8 F have sunk by 0.11 to 0.22 Å. The rest have kept their heights within 0.1 Å."]}, "run_times": ["search of a film's placings with PET-MAD (132 atoms): 207 s on 16 vCPUs (AMD EPYC).", "r²SCAN+rVV10 relaxation of a slab, 5 runs (60 to 132 atoms): 22 to 309 s each on 16 vCPUs (AMD EPYC, Intel Xeon).", "r²SCAN+rVV10 levels of a slab (132 atoms): 34 s on 16 vCPUs (AMD EPYC)."]}